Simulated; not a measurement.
{"material": "amorphous SiO₂/largely crystalline HfO₂ with an oxide layer of 75% Ba and 25% B", "family": "dipole layers between amorphous silica and largely crystalline hafnia", "design": {"dopant": "B", "codopant": "Ba", "share": 75}, "added_cations_1e14_per_cm2": {"B": 1.81, "Ba": 5.44}, "method": "Learned potentials made this structure. NEP89 quenched the two films, and PET-MAD relaxed them, and then, with every mass set to 25 u, melted the middle of the stack at 5000 K, held it at 3200 K for 4.5 ps, cooled it to 1400 K in 9 ps and then to 100 K, and relaxed it. r²SCAN at 500 eV (PAW, Γ point, dipole correction) then relaxed it for up to 12 steps, towards 0.12 eV/Å. Atoms tagged 0 stayed where the potentials put them, and those tagged 2 moved as one body. The undoped stacks' and crystalline oxides' values were calculated beforehand in the DFT code, with the same PAW files. A threshold shift is the vacuum step of a blank, which is the same stack with a layer of HfO₂, less this stack's.", "check_against_measurements": "This method missed its check: for six elements, differences between mean shifts were 0.32 V off, where 0.25 was allowed and predicting no change gives 0.44. That supports a large change's direction, and not its size. The other quantities are unchecked. No measured shift was compared for B. No measured shift was compared for Ba.", "limits": "There is no silicon channel, gate metal or fixed charge, and the layer was put at the interface by hand. The potentials have no explicit long-range electrostatics. PET-MAD's energies favour large dipoles more than r²SCAN's do, so it probably exaggerates differences between layers. The slab's free faces can set its gap. The melt's height is fixed by an assumed volume for each oxide, which the added thickness mostly repeats.", "note": "This is one small glass. Its step scatters from glass to glass by 0.6 to 1.2 V, depending on the layer, so only the mean of many is a prediction. A state's shares are as the DFT code divides it among the atoms, and another division would give other shares.", "zero_of_the_shifts": "The blank only adds HfO₂ to HfO₂, which should shift nothing, yet its vacuum step lies 0.26 ± 0.05 V from that of the stack with no layer, for an unknown cause. So the zero of these shifts is unsure by about that much, and those from the blank were mostly more negative than the measured ones.", "threshold_shift_of_all_cells_V": {"mean": -1.201, "standard_error": 0.093, "cells": 127, "mean_from_the_stack_with_no_layer": -0.94}, "r2SCAN": {"vacuum_step_hafnia_less_silica_eV": -0.822, "slab_gap_eV": 4.049, "highest_filled_state_shares": {"O": 0.93, "Si": 0.01, "Hf": 0.04, "B": 0.0, "Ba": 0.01}, "lowest_empty_state_shares": {"O": 0.39, "Si": 0.0, "Hf": 0.6, "B": 0.0, "Ba": 0.0}, "threshold_shift_V": -0.445, "largest_force_left_eV_per_angstrom": 1.805, "dopants": {"B": {"effective_coordination_number": 2.97, "oxygen_bond_angstrom": 1.375, "share_of_its_oxygens_on_Si": 0.17, "share_of_its_oxygens_on_Hf": 0.83}, "Ba": {"effective_coordination_number": 6.92, "oxygen_bond_angstrom": 2.753, "share_of_its_oxygens_on_Si": 0.57, "share_of_its_oxygens_on_Hf": 0.68}}, "Si_O_Si_bridges": 41, "oxygens_on_one_Si": 15, "O_O_bonds": 0}, "structure_from_the_learned_potentials": {"cell_angstrom": [10.5, 10.5, 29.0], "elements": "O O Si O O O O O O Si Si O Si Si Si O O O Si O O O Si O O O Si Si O O Si O O O Si O Si O O Si O O O O O Si O Si O Si Si O O Si Si Si O O O O O Si O O O O Si Si O O O O Hf O O Hf Hf O O Hf O O O Hf O O O O O O O O O Hf O O O Hf Hf O O Hf O Hf O O Hf O Hf O Hf O O O Hf O Hf Hf O O O O O Hf Hf O Hf Hf Hf Hf O O O O O O Hf O O O O Hf O O B O O O O Ba B O O Ba O Ba Ba Ba O O Ba", "tags": "01111011100000101111101111100001011011100010001001100011011011101101010121122121111122211211222211222111122221212111122222112112111111221122222211111111111111111", "positions_angstrom": [[4.499, 5.243, 7.889], [2.188, 2.638, 9.272], [0.738, 2.119, 12.839], [8.13, 8.52, 13.018], [3.789, 7.65, 11.905], [5.368, 9.921, 7.719], [4.576, 2.324, 14.201], [7.879, 2.356, 10.934], [6.091, 1.172, 12.35], [0.792, 3.009, 8.539], [7.914, 2.068, 6.265], [8.447, 5.785, 8.398], [2.76, 0.124, 5.525], [0.438, 2.083, 5.754], [8.952, 6.113, 9.901], [2.792, 8.955, 5.111], [1.621, 4.355, 11.155], [8.553, 4.817, 10.88], [7.646, 3.107, 16.082], [8.298, 7.452, 10.574], [0.037, 6.158, 9.835], [0.823, 3.657, 5.37], [4.656, 8.092, 10.585], [6.069, 0.992, 9.728], [8.035, 10.198, 11.066], [6.044, 8.696, 11.17], [2.667, 3.078, 10.791], [3.788, 9.513, 7.912], [1.086, 4.467, 7.82], [6.609, 2.054, 5.26], [2.963, 7.455, 5.942], [5.094, 6.661, 9.91], [4.731, 3.863, 5.635], [7.253, 3.356, 17.736], [3.97, 5.568, 9.374], [4.02, 1.155, 5.106], [1.371, 5.935, 10.774], [9.936, 3.085, 12.329], [3.811, 10.492, 13.194], [8.201, 5.135, 6.941], [9.337, 1.757, 5.512], [6.716, 5.608, 6.372], [1.1, 6.766, 12.102], [8.079, 3.522, 6.969], [2.84, 0.066, 7.144], [6.01, 0.874, 8.134], [4.002, 4.209, 10.234], [5.057, 2.26, 5.792], [9.622, 5.495, 6.171], [9.204, 3.29, 10.9], [4.495, 1.354, 12.844], [3.342, 8.028, 7.419], [1.396, 0.926, 5.064], [5.08, 5.308, 6.36], [4.01, 6.675, 13.239], [7.636, 8.65, 11.475], [7.493, 1.018, 7.456], [3.07, 7.313, 14.373], [6.885, 4.162, 15.122], [1.676, 6.366, 5.959], [2.562, 6.319, 9.693], [8.307, 7.953, 14.55], [10.007, 3.022, 9.53], [4.261, 6.503, 5.561], [3.841, 9.153, 9.599], [9.228, 3.513, 16.294], [0.707, 5.04, 6.308], [7.022, 0.972, 11.04], [0.707, 1.94, 7.336], [3.944, 2.402, 11.702], [5.08, 1.998, 7.405], [7.028, 8.223, 15.513], [8.995, 4.844, 22.397], [3.547, 8.202, 16.934], [5.258, 5.282, 20.14], [3.743, 2.258, 23.502], [7.243, 2.258, 23.504], [8.868, 10.045, 20.292], [5.492, 6.207, 23.877], [2.489, 9.183, 18.354], [2.127, 10.383, 20.25], [9.085, 4.969, 20.094], [6.341, 5.888, 17.468], [0.146, 6.311, 19.79], [0.239, 8.981, 22.121], [8.996, 3.402, 23.926], [3.743, 8.98, 22.118], [7.155, 10.46, 18.149], [0.307, 5.116, 18.179], [3.747, 6.258, 21.918], [5.731, 2.49, 19.687], [0.865, 6.933, 15.972], [7.238, 8.979, 22.119], [8.988, 10.093, 22.404], [7.241, 6.26, 21.918], [8.989, 0.958, 23.876], [3.558, 5.083, 13.075], [2.892, 6.514, 16.272], [5.491, 10.096, 22.407], [7.248, 3.73, 22.11], [1.992, 3.4, 23.92], [0.556, 1.285, 19.839], [7.463, 1.593, 15.663], [5.457, 4.262, 18.451], [3.912, 3.014, 18.032], [0.244, 6.261, 21.917], [5.496, 4.846, 22.395], [5.492, 0.962, 23.883], [0.24, 7.503, 23.507], [2.124, 4.376, 16.193], [3.742, 7.504, 23.507], [9.524, 7.97, 19.319], [8.987, 8.648, 23.931], [2.212, 2.452, 19.916], [2.093, 3.892, 18.327], [4.169, 8.265, 19.396], [6.385, 6.087, 15.468], [0.242, 2.257, 23.5], [1.991, 6.204, 23.873], [3.746, 3.728, 22.108], [1.992, 0.958, 23.874], [0.239, 1.01, 21.917], [3.619, 0.314, 18.075], [7.208, 1.057, 19.706], [7.238, 7.504, 23.508], [1.914, 5.08, 20.234], [3.316, 3.813, 14.633], [1.991, 10.092, 22.402], [9.302, 3.717, 18.415], [3.509, 6.544, 19.888], [3.497, 5.552, 18.124], [9.067, 2.124, 19.662], [1.721, 7.521, 19.328], [0.137, 10.067, 18.755], [3.749, 1.01, 21.919], [1.991, 8.647, 23.929], [3.973, 1.335, 19.732], [9.754, 8.544, 15.134], [7.239, 1.01, 21.92], [0.244, 3.73, 22.106], [5.488, 8.651, 23.936], [1.995, 4.844, 22.395], [8.992, 6.206, 23.875], [5.494, 3.404, 23.922], [0.417, 8.216, 15.955], [5.52, 10.464, 20.342], [0.212, 0.81, 13.567], [4.439, 5.308, 15.582], [1.614, 1.853, 11.523], [6.783, 7.943, 19.337], [9.693, 9.325, 19.431], [5.605, 6.558, 13.531], [1.063, 9.217, 16.579], [1.656, 9.266, 12.737], [0.501, 2.504, 18.107], [5.991, 4.263, 12.059], [0.033, 5.211, 14.153], [9.921, 0.761, 16.022], [8.299, 6.335, 14.538], [1.586, 3.056, 13.888], [5.492, 10.426, 16.085]]}, "structure_after_r2SCAN": {"cell_angstrom": [10.5, 10.5, 29.0], "elements": "O O Si O O O O O O Si Si O Si Si Si O O O Si O O O Si O O O Si Si O O Si O O O Si O Si O O Si O O O O O Si O Si O Si Si O O Si Si Si O O O O O Si O O O O Si Si O O O O Hf O O Hf Hf O O Hf O O O Hf O O O O O O O O O Hf O O O Hf Hf O O Hf O Hf O O Hf O Hf O Hf O O O Hf O Hf Hf O O O O O Hf Hf O Hf Hf Hf Hf O O O O O O Hf O O O O Hf O O B O O O O Ba B O O Ba O Ba Ba Ba O O Ba", "tags": "01111011100000101111101111100001011011100010001001100011011011101101010121122121111122211211222211222111122221212111122222112112111111221122222211111111111111111", "positions_angstrom": [[4.499, 5.243, 7.889], [2.177, 2.691, 9.311], [0.748, 2.347, 12.944], [8.164, 8.599, 12.829], [3.688, 7.71, 11.694], [5.368, 9.921, 7.719], [4.339, 2.653, 14.064], [7.859, 2.506, 10.943], [6.045, 1.347, 12.349], [0.792, 3.009, 8.539], [7.914, 2.068, 6.265], [8.447, 5.785, 8.398], [2.76, 0.124, 5.525], [0.438, 2.083, 5.754], [8.946, 6.228, 9.856], [2.792, 8.955, 5.111], [1.571, 4.552, 11.073], [8.616, 4.961, 10.888], [7.224, 3.598, 15.687], [8.245, 7.598, 10.414], [0.02, 6.353, 9.741], [0.823, 3.657, 5.37], [4.636, 8.215, 10.484], [6.042, 1.096, 9.714], [7.977, 10.349, 10.99], [5.998, 8.829, 11.095], [2.667, 3.277, 10.779], [3.788, 9.513, 7.912], [1.086, 4.467, 7.82], [6.609, 2.054, 5.26], [2.963, 7.455, 5.942], [5.085, 6.841, 9.731], [4.731, 3.863, 5.635], [6.697, 3.863, 17.287], [3.946, 5.725, 9.312], [4.02, 1.155, 5.106], [1.357, 6.125, 10.667], [9.925, 3.242, 12.351], [3.763, 10.732, 13.18], [8.201, 5.135, 6.941], [9.337, 1.757, 5.512], [6.716, 5.608, 6.372], [1.104, 6.996, 11.976], [8.079, 3.522, 6.969], [2.84, 0.066, 7.144], [6.01, 0.874, 8.134], [3.954, 4.449, 10.284], [5.057, 2.26, 5.792], [9.622, 5.495, 6.171], [9.21, 3.406, 10.904], [4.413, 1.597, 12.772], [3.342, 8.028, 7.419], [1.396, 0.926, 5.064], [5.08, 5.308, 6.36], [3.95, 6.849, 13.07], [7.597, 8.789, 11.333], [7.493, 1.018, 7.456], [3.3, 7.84, 14.148], [6.526, 4.667, 14.708], [1.676, 6.366, 5.959], [2.523, 6.465, 9.55], [8.082, 8.428, 14.45], [10.009, 3.044, 9.546], [4.261, 6.503, 5.561], [3.779, 9.28, 9.568], [8.757, 4.129, 15.952], [0.707, 5.04, 6.308], [6.973, 1.136, 11.035], [0.707, 1.94, 7.336], [4.0, 2.517, 11.501], [5.08, 1.998, 7.405], [6.615, 8.724, 15.076], [8.41, 5.716, 21.963], [3.145, 8.902, 16.588], [4.686, 6.048, 19.643], [3.159, 3.13, 23.068], [6.659, 3.13, 23.07], [8.2, 10.882, 19.891], [4.908, 7.079, 23.444], [2.112, 9.926, 17.965], [1.561, 11.262, 19.787], [8.535, 5.88, 19.681], [6.249, 6.493, 17.267], [-0.386, 7.201, 19.34], [-0.345, 9.853, 21.687], [8.412, 4.274, 23.492], [3.158, 9.852, 21.684], [6.657, 11.258, 17.771], [-0.254, 6.002, 17.722], [3.163, 7.13, 21.485], [4.984, 3.327, 19.081], [0.677, 7.844, 15.203], [6.653, 9.851, 21.686], [8.403, 10.965, 21.97], [6.657, 7.132, 21.485], [8.404, 1.83, 23.443], [3.364, 5.324, 13.282], [2.551, 7.218, 15.857], [4.906, 10.968, 21.973], [6.663, 4.602, 21.677], [1.408, 4.272, 23.486], [0.021, 2.204, 19.428], [7.154, 2.106, 15.183], [4.864, 5.058, 17.827], [3.274, 3.794, 16.962], [-0.341, 7.133, 21.484], [4.911, 5.718, 21.962], [4.907, 1.834, 23.449], [-0.344, 8.375, 23.073], [1.599, 5.338, 15.756], [3.157, 8.376, 23.073], [9.03, 8.893, 18.868], [8.403, 9.52, 23.498], [1.792, 3.337, 19.379], [1.528, 4.751, 17.867], [3.75, 9.037, 19.04], [6.186, 6.623, 15.242], [-0.343, 3.129, 23.067], [1.406, 7.076, 23.44], [3.161, 4.6, 21.675], [1.407, 1.83, 23.44], [-0.345, 1.882, 21.484], [3.157, 1.077, 17.616], [6.632, 1.946, 19.221], [6.653, 8.376, 23.074], [1.335, 5.916, 19.8], [3.139, 4.116, 14.964], [1.406, 10.964, 21.968], [8.696, 4.585, 18.012], [3.003, 7.331, 19.491], [2.954, 6.32, 17.758], [8.507, 3.024, 19.297], [1.236, 8.388, 19.03], [-0.573, 11.1, 18.327], [3.165, 1.882, 21.486], [1.407, 9.519, 23.496], [3.412, 2.057, 19.3], [9.284, 9.283, 15.138], [6.654, 1.882, 21.487], [-0.341, 4.602, 21.673], [4.904, 9.523, 23.502], [1.411, 5.716, 21.962], [8.407, 7.078, 23.442], [4.91, 4.276, 23.488], [0.086, 8.986, 15.62], [4.965, 11.338, 19.916], [0.233, 0.976, 13.542], [4.288, 5.777, 15.739], [1.689, 2.144, 11.672], [6.352, 8.592, 19.062], [9.068, 10.264, 18.992], [5.551, 6.726, 13.238], [0.686, 9.898, 16.414], [1.661, 9.511, 12.558], [-0.069, 3.424, 17.757], [5.934, 4.35, 12.129], [-0.196, 5.586, 13.909], [9.596, 1.447, 15.79], [8.211, 6.847, 14.785], [1.422, 3.271, 14.127], [5.104, 10.904, 15.736]]}, "run_times": ["melt and quench of 2 cells with the learned potential PET-MAD, 64 runs (161 atoms): 2,412 to 5,776 s each on 4 vCPUs (AMD EPYC, Intel Xeon).", "r²SCAN relaxation, 127 runs (161 atoms): 145 to 1,361 s each on 16 vCPUs (AMD EPYC, Intel Xeon).", "HSE06 single point, 4 runs (161 atoms): 415 to 1,049 s each on 16 vCPUs (AMD EPYC, Intel Xeon)."]}